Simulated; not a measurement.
{"step": "cyclo[CH(SiI)CHCHCHCH]* → (Cp)* + SiI*", "abbreviations": {"Cp": "cyclopentadienyl, C5H5"}, "face": "CsCl-type RuSi(110)", "about": "Part of a network of reactions for the thermal atomic layer deposition of RuSi on itself. The slab was cut from the crystal at rev-vdW-DF2's lattice (a = 2.931 Å), and is 6.3 Å thick, with its lowest 50% of atoms held and Ru and Si outermost. In rev-vdW-DF2 it had the lowest surface energy of 8 endings of 5 low-index faces that aren't polar, each in its smallest cell, at chemical potentials midway between those of the film's equilibria with its two neighbouring solids. In rev-vdW-DF2's tests of this slab with Cl, CO and an adatom, a finer k-mesh than the energies' moved an energy of adsorption by up to 0.03 eV (1.5%), a wider cell (where the site was the same) by 0.02 eV (1.1%), and more held layers by 0.04 eV (2.2%), where the percentages are of those energies' mean size. The film is taken to be this form of the crystal, though it may grow in another, or be amorphous.", "method": "Plane-wave PAW DFT in our DFT code. rev-vdW-DF2 made the structures and vibrations, from starts that learned potentials proposed, and r²SCAN+rVV10, optB88-vdW and RPBE are single points on those structures. optB88-vdW is close kin to rev-vdW-DF2, so their agreement shows little, and RPBE has no dispersion, so it binds large fragments too weakly. A star marks what is adsorbed. Each fragment is alone in its cell on a clean face, where a film that grows is crowded and rough. Energies are electronic, with no zero-point energy unless they say so. The slab is Ru32Si32, with its lowest 32 atoms held, in a cell of 0.97 nm² by 22.5 Å, with a dipole correction. Its k-mesh is 2×2 shifted for structures and 3×3 for energies, which are extrapolated from a Gaussian smearing of 0.2 eV. Each energy had a search for lower electronic states. rev-vdW-DF2's also tested for a magnet, and the other methods have spin only where it found one. Wavenumbers are with the slab held still, so by the reduced mass the stretch of a bond to one of its atoms is too low, by up to about half where that atom is much the lighter. Reactants and products are each at their lowest found, and apart, from runs that aren't among those timed here. Atoms count as bonded within 1.22 times the sum of their covalent radii plus 0.1 Å, and hollows of different stacking aren't told apart.", "search": "The learned potential PET-MAD began 18 scans and 40 guesses with the bonds half made, and refined the lowest, which it also tried at 24 other places. Another learned potential climbed from 32 copies of the lowest tops. DFT tried 3 of the lowest paths, and a lower one may exist. Moves between sites and conformers are taken to be faster than the step. One calculator jumped between all these structures, which is the likely cause of any warning on its trajectory's energy.", "known_errors": ["Against 15 barriers of small molecules on Ru, Rh, Ir and NiAl, derived from measurements (three are those of functionals that match molecular beams, one of them RPBE), the mean absolute error was 0.41 eV (46% of the mean size) in rev-vdW-DF2, 0.50 (55%) in r²SCAN+rVV10, 0.35 (39%) in optB88-vdW and 0.16 (18%) in RPBE. On average rev-vdW-DF2 put the 7 from the gas 0.56 eV (77%) too low, the 5 splittings on the surface 0.29 eV (31%) too low and the 3 recombinations 0.28 eV (22%) too high. In rev-vdW-DF2, 29 differences between them of over 0.2 eV (0.87 on average) were 58% off, and 86% had the right sign. So rev-vdW-DF2 missed our pass mark (0.2 eV and 25%, with differences under 50% off and 85% right in sign). RPBE met it. Trends between faces are barely tested. No measured case had a halogen, a precursor or a large ligand, or was on Mo or a silicide.", "A random 162 steps were searched again on PET-MAD alone, about three times as hard and from another seed. In rev-vdW-DF2 its top was over 0.1 eV lower (about 14% of a typical barrier) in 24, and that much higher in 11. Only 10 of the lower ones were converged saddles that lead to the products, and those were at most 0.5 eV lower.", "As a test of the program alone, VASP made r²SCAN+rVV10 single points on the same structures for 1099 steps of smaller fragments without spin. Its barriers differed from our DFT code's by a mean 0.004 eV (0.6% of their mean size), and by at most 0.03."], "outcome": "The top is a saddle that was converged on DFT's forces, with a negative curvature along its mode. DFT relaxations from its two sides gave the structures before and after it. Those could stop at 0.05 eV/Å, so either may be a shelf and no true minimum.", "top_above_the_reactants_eV": {"rev-vdW-DF2": 0.73, "r²SCAN+rVV10": 0.76, "optB88-vdW": 0.76, "RPBE": 0.71, "range": "0.05 eV, 7% of their mean size (0.03 eV without RPBE)"}, "reaction_energy_eV": {"rev-vdW-DF2": 0.46, "r²SCAN+rVV10": 0.48, "optB88-vdW": 0.46, "RPBE": 0.35, "range": "0.13 eV, 30% of their mean size (0.02 eV without RPBE)", "signs": "agree"}, "rates": {"about": "By transition-state theory, at kT/h over the highest in free energy of the top and the two sides, with no tunnelling, diffusion or count of equivalent paths. Where two fragments meet, a constant is per site, and is to be multiplied by both coverages. The adsorbate's atoms vibrate harmonically on a rigid slab, with imaginary modes and those under 50 cm⁻¹ raised to that, which understates the entropy of what is loosely bound.", "°C": [200, 300, 400], "forward": {"rev-vdW-DF2_zero_point_change_to_the_top_eV": -0.02, "rev-vdW-DF2_prefactor_over_the_top_at_300_°C_per_s": "7.0e+12", "log10_rate_constant_per_s": {"rev-vdW-DF2": [5.3, 6.6, 7.6], "r²SCAN+rVV10": [5.0, 6.4, 7.4], "optB88-vdW": [4.9, 6.4, 7.3], "RPBE": [5.5, 6.8, 7.8], "range": [0.6, 0.4, 0.5], "range_without_RPBE": [0.4, 0.2, 0.3]}}, "backward": {"rev-vdW-DF2_zero_point_change_to_the_top_eV": -0.02, "rev-vdW-DF2_prefactor_over_the_top_at_300_°C_per_s": "3.0e+12", "log10_rate_constant_per_s": {"rev-vdW-DF2": [9.8, 10.3, 10.6], "r²SCAN+rVV10": [9.8, 10.3, 10.6], "optB88-vdW": [9.4, 9.9, 10.3], "RPBE": [8.8, 9.5, 9.9], "range": [1.0, 0.8, 0.7], "range_without_RPBE": [0.4, 0.4, 0.3]}}}, "in_rev-vdW-DF2": {"apart": {"cyclo[CH(SiI)CHCHCHCH]*": "Si to 2 Ru and 1 Si; C to 1 Ru (×4)", "(Cp)*": "C to 1 Ru (×4); C to 1 Si", "SiI*": "Si to 2 Ru and 2 Si"}, "along_the_path": {"before": {"eV_against_the_top_on_the_structures_mesh": -0.76, "parting_Si2–C3_Å": 1.98, "bonded": "Si to 2 Ru and 1 Si; C to 1 Ru (×4)"}, "top": {"eV_against_the_top_on_the_structures_mesh": 0.0, "parting_Si2–C3_Å": 2.55, "bonded": "Si to 2 Ru and 2 Si; C to 1 Si; C to 1 Ru (×4)"}, "after": {"eV_against_the_top_on_the_structures_mesh": -0.1, "parting_Si2–C3_Å": 3.16, "bonded": "Si to 2 Ru and 2 Si; C to 1 Si; C to 1 Ru (×4)"}}, "at_the_top": {"bonds_to_the_slab_Å": {"Si2–Ru(s)": [2.33, 2.33], "Si2–Si(s)": [2.53, 2.82], "C3–Si(s)": [2.08], "C5–Ru(s)": [2.31], "C7–Ru(s)": [2.33], "C9–Ru(s)": [2.33], "C11–Ru(s)": [2.31]}, "own_bonds_Å": {"I1–Si2": 2.51, "C3–C5": 1.5, "C5–C7": 1.42, "C7–C9": 1.48, "C3–C11": 1.5, "C9–C11": 1.42}, "bader_charge_e": -0.28, "bader_charges_e": {"I1": -0.43, "Si2": 0.83, "C3": -0.51, "C5": -0.12, "C7": -0.11, "C9": -0.11, "C11": -0.12}, "work_function_eV": {"clean": 5.14, "with_it": 4.5}, "d_band_centre_of_the_bonded_atoms_when_clean_eV": -1.33, "largest_move_of_a_slab_atom_Å": 0.24, "wavenumbers_cm-1": "64i 23 37 104 133 159 185 235 256 324 328 448 540 565 751 755 784 785 862 900 903 947 958 1002 1035 1045 1171 1227 1305 1338 1385 2944 3093 3099 3108 3112", "structure_Å": "I1 0.00 0.00 4.10; Si2 0.67 -0.47 1.72; C3 2.70 -1.91 2.28; H4 2.20 -1.56 3.20; C5 4.13 -1.47 2.19; H6 4.45 -0.50 2.57; C7 4.97 -2.61 2.14; H8 6.01 -2.63 2.47; C9 4.11 -3.82 2.14; H10 4.48 -4.79 2.47; C11 2.76 -3.41 2.19; H12 1.95 -4.04 2.57; Si(s) -1.12 0.79 -0.04; Si(s) 2.34 -1.66 0.24; Ru(s) -0.22 -1.64 -0.09; Ru(s) 1.47 0.75 -0.09; Ru(s) 4.87 -1.68 0.01; Ru(s) 3.21 -4.04 0.01"}}, "run_times": ["a search for a fragment's poses with the learned potential PET-MAD (76 atoms): 461 s on 16 vCPUs (Intel Xeon).", "a search for a step's saddles with the learned potential PET-MAD (76 atoms): 459 s on 16 vCPUs (AMD EPYC).", "rev-vdW-DF2 search for a saddle and its ends in our DFT code, with the learned potential PET-MAD choosing the steps, 2 runs (76 atoms): 278 to 2,801 s each on 16 vCPUs (Intel Xeon).", "rev-vdW-DF2 relaxation of a slab in our DFT code (64 atoms): 22 s on 16 vCPUs (AMD EPYC).", "rev-vdW-DF2 single point on a slab in our DFT code, with a search for lower electronic states, 3 runs (64 to 76 atoms): 13 to 154 s each on 16 vCPUs (AMD EPYC).", "r²SCAN+rVV10 single point on a slab in our DFT code, with a search for lower electronic states, 2 runs (64 to 76 atoms): 57 to 229 s each on 16 vCPUs (AMD EPYC, Intel Xeon).", "optB88-vdW single point on a slab in our DFT code, with a search for lower electronic states, 2 runs (64 to 76 atoms): 25 to 41 s each on 16 vCPUs (AMD EPYC).", "RPBE single point on a slab in our DFT code, with a search for lower electronic states, 2 runs (64 to 76 atoms): 15 to 24 s each on 16 vCPUs (AMD EPYC).", "searches for saddles and their ends with a learned potential, and not DFT (76 atoms): 25 s on one shared H100.", "rev-vdW-DF2 force constants of an adsorbate by finite differences in our DFT code, 2 runs (76 atoms): 354 to 393 s each on 16 vCPUs (AMD EPYC)."]}